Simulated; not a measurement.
{"property": "capture of carriers at a defect's level", "host": "β-Si₃N₄", "formula": "Si3N4", "space_group": "P6_3/m", "defect": "C on a site of N next to Mg on a site of Si", "symbol": "C_N–Mg_Si", "level": "(+2/+1)", "lies_on": "site 1 of N's 2 kinds (3 Si at a mean 1.73 Å in the crystal)", "method": "Every value is calculated by DFT, and not measured, in our plane-wave PAW DFT code. Each is under its method's name: the screened hybrid HSE06; DD-r²SCAN, which is r²SCAN with a share of 1/ε∞ = 0.248 of unscreened exact exchange; the middle-range hybrid HISS; or plain r²SCAN, whose gap is too narrow. The cell has 168 sites, on r²SCAN's lattice, with one mean-value k-point and smooth cutoffs centred on 480 eV (HSE06 and HISS) and 510 eV (DD-r²SCAN and r²SCAN). Each charge's start came from a search of many sites, shapes and spins in r²SCAN and HSE06, on an earlier build. HSE06 relaxed those starts. To find two states that a downhill path joins, one charge's structure is then given the other charge and relaxed. Each method relaxed both states at those spins, and followed each along the line through the minima, with closed shells kept unpolarised. Lower electronic states were searched for at both minima's structures, and not at the other points. The points take a looser SCF tolerance than the default, which moved a test's energy by under 0.2 meV. Where the carrier leaves its orbital on the defect, the difference of the two curves is extended as a straight line. Levels have Kumagai and Oba's correction (Phys. Rev. B 89, 195205), and count from that method's own band edges. The ions beyond the cell are added, as a second vibration that a point charge displaces, to the relaxation energies, Huang–Rhys factors, light, barriers and cross-sections. Cross-sections follow Alkauskas, Yan and Van de Walle (Phys. Rev. B 90, 075202), on each method's anharmonic curves. All take HSE06's electron–phonon coupling with the bands within 26 meV of the edge, uncorrected for the cell's charge, and a point charge's Sommerfeld factor at HSE06's harmonic mean mass. That analysis is by our own code. There is no spin–orbit coupling, dispersion term, vibrational entropy or narrowing of the gap by vibrations.", "lab_check": {"result": "This kind missed most of the marks that were set before it was compared with measurements. Only its levels passed. The figures are HSE06's, mostly for Si, Ge and GaN, and no gate oxide or silicon nitride was checked.", "levels": "Passed in HSE06 and DD-r²SCAN, and missed in the other two. 55 of 57 were found, and missed by 0.13 eV on average (10% of the gap), and by up to 0.67. DD-r²SCAN's missed by 0.13, HISS's by 0.18 and r²SCAN's by 0.28. Differences within a host missed by 0.14 eV, which is 90% of their mean size, though those over 0.2 eV had the right sign in 93% of pairs. The only three in oxides (Ga₂O₃ and ZnO) were all about 0.4 eV too shallow (34 to 71% of their depth). HSE06's gaps of GaN and AlN are 8% too narrow, and the other hybrids' 5 to 16% too wide. Oxides' gaps may be further off.", "relaxation_energies": "Missed. 20 were too large by 0.17 eV on average (53% of the measured mean), as an offset and not a factor, and the other hybrids' were larger still. In GaN about 0.07 eV of that comes from how the measured ones are defined. Changes within a host were good to 28%, and those over 0.1 eV had the right sign in 96% of pairs. Ten phonon energies were 37% too low, largely as they leave out the ions beyond the cell.", "light": "Missed. All 16 energies were too low, by 0.45 eV on average (17%; DD-r²SCAN's missed by 12% and HISS's by 11%) and by up to 1.3 in ZnO, though changes over 0.2 eV within a host all had the right sign. Ten widths in GaN were within 11% on average, but their order was unreliable.", "cross_sections": "Missed badly. 30 of 44 got a value. The 16 that release under three times their relaxation energy were off by a median factor of 10, and by up to 10⁵. The other 14 were off by a median factor of about 6,000, and by up to 10¹⁰ or more, nearly all too low, as were all 7 at attractive centres.", "barriers": "Missed. The cross-sections' own had a value for only 11, which missed by 0.02 eV on average, or as much as their size. Of the 16 classical barriers on the curves, 8 were under 0.1 eV, and the rest were 0.12 to 2.3 eV. So a high barrier or a small cross-section here doesn't show that the real capture is slow."}, "known_error": "A random sample, of 69 levels of 25 defects, was repeated in HSE06 in a cell about twice as large, at one k-point. In gaps over 2 eV the levels moved by 0.3% of the gap on average, the relaxation energies by 1.5% of their mean and the barriers by 5% of theirs. In narrower gaps those were 1.3%, 7% and 27%, the last mostly in a few cases. Cross-sections typically moved under twofold, but at worst by over 10⁵ (in Ge). By the later, fuller set of those repeats, about one in nine distances between the minima, and one in seven Huang–Rhys factors, moved by 10% or more. Searching 26 crossings in all coordinates changed their barriers by about 20% of their mean, and lowered 5 by over 0.1 eV. In a small cell, VASP's HSE06 repeated 172 sums of the two relaxation energies to 0.3% of their mean in the wider gaps, and to 0.5% in the narrower. In one more it ended in another electronic state, and was 55% higher. A barrier that rests on an extended curve is rough. Searching 61 defects again, with three times the random moves, found a lower state at 7 of their 183 stable charges (4%).", "definitions": "Q is the mass-weighted distance along the straight line from the higher charge's minimum (x = 0) to the lower's (x = 1). A charge's relaxation energy is its energy at the other's structure above its own minimum. Its phonon energy is from the cell's curvature along Q about that minimum, and its Huang–Rhys factor counts the phonons in its relaxation. A barrier on the curves is the least classical energy at which the two states meet, with the carrier at its band's edge. Tunnelling or a crossing off the line can make a real activation energy far lower, and a repulsive centre's field adds to it. Marcus's is (released − λ)²/4λ, for the mean relaxation energy λ, where the two are within twofold. A capture is inverted if it releases more than the final charge's relaxation energy. Light's energies are vertical ones, between the level and that band's edge. They're given where they lie in the gap and both charges keep the carrier on the defect, and don't show that it glows. A width is at half height, for a Gaussian. It takes one vibration along the line for all those in the cell, and so is narrower than they would give wherever soft and stiff ones both take part. A cross-section is for direct capture by many phonons alone, into one final structure, and is the coefficient over √(3kT/m), with the density-of-states mass. It leaves out capture through excited or hydrogen-like states, other vibrations, Auger capture and light, so a real one can be far larger. The carrier is taken to be in its band, though many oxides trap holes by themselves. A host's atom between the sites, with an empty site beside it, has sometimes just swung aside by about 1 Å, with its bonds whole. A small v is a vacancy.", "notes_with_values_in_HSE06_unless_they_name_another_method": ["Some of these results are doubtful; see the notes after them."], "band_gap_eV": {"HSE06": 5.77, "DD-r²SCAN": 6.95, "HISS": 6.62, "r²SCAN": 4.99}, "level_above_valence_band_eV": {"HSE06": 1.36, "DD-r²SCAN": 1.83, "HISS": 1.8, "r²SCAN": 0.66}, "distance_between_the_minima_u½Å": {"HSE06": 3.93, "DD-r²SCAN": 3.97, "HISS": 4.08, "r²SCAN": 3.77}, "longest_move_of_an_atom_Å": {"HSE06": 0.6, "DD-r²SCAN": 0.61, "HISS": 0.62, "r²SCAN": 0.58}, "part_of_each_relaxation_energy_from_ions_beyond_the_cell_eV": 0.21, "states": [{"charge": 2, "net_spin_μB": 1, "structure_in_HSE06": "One Mg lies 0.91 Å from a 4-fold site of Si, with 4 N at 2.06 to 2.44 Å, 1 C at 2.10 Å and 2 Si at 2.39 to 2.67 Å. One C lies between the sites, with 3 N at 1.42 to 1.52 Å and 1 Mg at 2.10 Å. A 3-fold site of N is empty, 1.02 Å from the Mg and 2.92 Å from the C. Those two atoms are 2.10 Å apart.", "relaxation_is_a_rough_one_from_an_extended_curve_in": "r²SCAN", "relaxation_energy_eV": {"HSE06": 1.68, "DD-r²SCAN": 1.68, "HISS": 1.8, "r²SCAN": 1.48}, "phonon_energy_meV": {"HSE06": 69, "DD-r²SCAN": 69, "HISS": 73, "r²SCAN": 64}, "Huang_Rhys_factor": {"HSE06": 23.0, "DD-r²SCAN": 23.0, "HISS": 23.0, "r²SCAN": 21.0}}, {"charge": 1, "net_spin_μB": 0, "structure_in_HSE06": "One Mg lies 0.65 Å from a 4-fold site of Si, with 4 N at 1.95 to 2.44 Å, 1 C at 2.29 Å and 1 Si at 2.51 Å. One C lies between the sites, with 2 N at 1.43 to 1.45 Å and 1 Mg at 2.29 Å. A 3-fold site of N is empty, 1.22 Å from the Mg and 3.32 Å from the C. Those two atoms are 2.29 Å apart.", "relaxation_energy_eV": {"HSE06": 1.69, "DD-r²SCAN": 1.91, "HISS": 1.94, "r²SCAN": 1.67}, "phonon_energy_meV": {"HSE06": 38, "DD-r²SCAN": 39, "HISS": 40, "r²SCAN": 37}, "Huang_Rhys_factor": {"HSE06": 41.0, "DD-r²SCAN": 45.0, "HISS": 45.0, "r²SCAN": 41.0}}], "electron_capture": {"reaction": "C_N–Mg_Si(+2) + e⁻ → C_N–Mg_Si(+1)", "centre": "attractive", "energy_released_eV": {"HSE06": 4.4, "DD-r²SCAN": 5.13, "HISS": 4.82, "r²SCAN": 4.33}, "barrier_on_the_curves_eV": {"HSE06": "over 2.5", "DD-r²SCAN": "over 2.5", "HISS": "over 2.5", "r²SCAN": "over 2.5"}, "Marcus's_barrier_eV": {"HSE06": 1.1, "DD-r²SCAN": 1.55, "HISS": 1.17, "r²SCAN": 1.21}, "emitted_light_eV": {"HSE06": 2.71, "DD-r²SCAN": 3.22, "HISS": 2.89, "r²SCAN": 2.66}, "its_width_at_0_K_eV": {"HSE06": 0.46, "DD-r²SCAN": 0.48, "HISS": 0.47, "r²SCAN": 0.46}, "absorbed_light_that_frees_the_carrier_eV": {"DD-r²SCAN": 6.8, "HISS": 6.62}, "doubts_on_the_cross_section": "An attractive centre often captures much faster through its hydrogen-like states.", "direct_multiphonon_cross_section_at_300_K_cm²": {"HSE06": "under 1e-24", "DD-r²SCAN": "under 1e-24", "HISS": "under 1e-24", "r²SCAN": "under 1e-24"}, "in_HSE06": {"coupling_eV_per_u½Å": 0.011, "coupling_taken_at": "C_N–Mg_Si(+1)", "Sommerfeld_factor_at_300_K": 29.0}}, "hole_capture": {"reaction": "C_N–Mg_Si(+1) + h⁺ → C_N–Mg_Si(+2)", "centre": "repulsive", "energy_released_eV": {"HSE06": 1.36, "DD-r²SCAN": 1.83, "HISS": 1.8, "r²SCAN": 0.66}, "barrier_on_the_curves_eV": {"HSE06": 0.03, "DD-r²SCAN": 0.01, "HISS": 0.0}, "Marcus's_barrier_eV": {"HSE06": 0.02, "DD-r²SCAN": 0.0, "HISS": 0.0, "r²SCAN": 0.13}, "emitted_light_eV": {"DD-r²SCAN": 0.15}, "absorbed_light_that_frees_the_carrier_eV": {"HSE06": 3.05, "DD-r²SCAN": 3.73, "HISS": 3.74, "r²SCAN": 2.32}, "doubts_on_the_cross_section": "With the coupling at C_N–Mg_Si(+1) instead, HSE06 gives 2.8e-21 cm².", "direct_multiphonon_cross_section_at_300_K_cm²": {"HSE06": 1.5e-18, "DD-r²SCAN": 2.8e-18, "HISS": 3.9e-18, "r²SCAN": 3e-21}, "its_range_among_the_hybrids_in_decades": 0.4, "in_HSE06": {"coupling_eV_per_u½Å": 0.022, "coupling_taken_at": "C_N–Mg_Si(+2)", "Sommerfeld_factor_at_300_K": 0.00019, "coefficient_at_300_K_cm³_per_s": 1.7e-11, "cross_section_cm²": {"150 K": 1.1e-19, "450 K": 4.9e-18}, "its_activation_energy_near_300_K_eV": 0.08}}, "agreement_between_methods": {"the_level_lies": {"in the gap's lower half": "HSE06, DD-r²SCAN, HISS and r²SCAN"}, "the_lower_barrier_on_the_curves_is": {"the hole's": "HSE06, DD-r²SCAN, HISS and r²SCAN"}, "the_electron's_capture_is": {"inverted": "HSE06, DD-r²SCAN, HISS and r²SCAN"}, "the_hole's_capture_is": {"not inverted": "HSE06 and r²SCAN", "inverted": "DD-r²SCAN and HISS"}, "range_of_λ_among_the_hybrids_as_percent_of_its_mean": 10}, "atoms_in_HSE06": {"orbital_that_takes_the_carrier": "By Löwdin's projections at x = 0.4 and one k-point, which can make like atoms differ, it has 60% on C1 (mostly p), 9% on N1 (mostly p), 9% on N3 (mostly p) and 6% on N2 (mostly p), and 1% on the half of the atoms that is furthest from the defect.", "bonds_and_near_distances_that_change_most_Å_from_+2_to_+1": ["N3–C1 1.525 → 2.564", "N1–Mg1 2.441 → 2.208", "Mg1–C1 2.100 → 2.293", "N3–Si4 1.850 → 1.664", "N4–Mg1 2.272 → 2.439", "N3–Si3 1.806 → 1.674"], "columns": "atom | place at x = 0, in Å from the defect's middle | move to x = 1, in Å | moments at x = 0 and 1, in μB | Bader charges likewise", "nearest_atoms": ["Mg1 | -0.32 0.40 0.00 | 0.10 -0.26 0.13 | 0.02 0.00 | 1.65 1.67", "C1 | 0.10 -1.66 0.00 | 0.16 -0.36 -0.45 | 0.53 0.00 | 0.85 0.64", "N1 | 1.47 -1.26 0.00 | 0.00 0.01 -0.14 | 0.12 0.00 | -1.88 -1.96", "N2 | -0.64 -1.21 -1.25 | 0.09 -0.10 -0.13 | 0.08 0.00 | -1.90 -1.97", "N3 | -0.64 -1.21 1.25 | -0.26 0.23 0.33 | 0.08 0.00 | -1.90 -2.33", "Si1 | 1.78 2.04 0.00 | -0.02 -0.01 0.00 | 0.00 0.00 | 2.27 2.35", "Si2 | -1.25 2.60 0.00 | 0.13 -0.12 0.00 | 0.00 0.00 | 2.47 2.36", "N4 | -2.42 1.27 -0.01 | 0.02 -0.03 0.00 | 0.00 0.00 | -2.40 -2.39", "Si3 | -2.23 -2.06 1.43 | 0.00 0.07 0.07 | 0.01 0.00 | 3.18 3.20", "Si4 | 0.05 -0.53 2.83 | -0.10 0.04 0.10 | 0.01 0.00 | 3.16 3.19"]}, "curves_in_HSE06": {"columns": "x | Q in u½Å | the cell's energy in eV above its own minimum, of C_N–Mg_Si(+2) | of C_N–Mg_Si(+1). Brackets mark a point that the curve leaves out, as one charge's electrons are changing their state there or before it, and a dash one that wasn't obtained.", "points": ["-0.38 | -1.49 | 2.675 | 4.903", "-0.30 | -1.20 | 1.445 | 3.572", "-0.22 | -0.86 | 0.606 | 2.576", "-0.20 | -0.77 | 0.460 | 2.384", "0.00 | 0.00 | 0.000 | 1.486", "0.20 | 0.79 | 0.189 | 1.142", "0.40 | 1.57 | 0.489 | 0.790", "0.60 | 2.36 | 0.774 | 0.395", "0.80 | 3.14 | 1.086 | 0.104", "1.00 | 3.93 | 1.470 | 0.000", "1.23 | 4.85 | (2.029) | 0.148", "1.47 | 5.77 | (2.585) | 0.604", "1.71 | 6.73 | – | 1.402", "1.97 | 7.73 | – | 2.599"]}, "host_crystal": {"primitive_cell_Å": ["0.0000 0.0000 -2.9061", "3.8027 -6.5865 0.0000", "-7.6055 0.0000 0.0000"], "supercell_matrix": [[0, 2, 1], [0, 1, -1], [-4, -1, 0]], "nearest_image_Å": 13.2, "means_over_directions_in_r²SCAN": {"optical_permittivity": 4.02, "static_permittivity": 7.75, "mean_longitudinal_optical_phonon_meV": 130}, "masses_of_one_band_and_valley_in_HSE06": {"electron": {"density_of_states": 0.71, "harmonic_mean": 0.47}, "hole": {"density_of_states": 1.0, "harmonic_mean": 0.96}}}, "notes_on_the_results": {"notes_with_values_in_HSE06_unless_they_name_another_method": ["In C_N–Mg_Si(+2), C has left its site.", "The search for starts, in HSE06 or r²SCAN, met a state well under its own lowest C_N–Mg_Si(+2), at this charge or another, in which the host had rearranged further or another defect had formed. That state wasn't taken as a start.", "This C_N–Mg_Si(+1) lies 1.08 eV above the lowest that was found at that charge, and so is metastable. The level between the two charges' lowest states is at 0.28 eV from the valence band's edge.", "In C_N–Mg_Si(+1), C has left its site.", "The search for starts, in HSE06 or r²SCAN, met a state well under its own lowest C_N–Mg_Si(+1), at this charge or another, in which the host had rearranged further or another defect had formed. That state wasn't taken as a start.", "At its own structure C_N–Mg_Si(+1) has a lower electronic state than the one whose values are given: by 0.03 eV in DD-r²SCAN (net spin 0 μB).", "In HSE06, HISS and r²SCAN the bound on the electron's barrier holds only on this straight line. Two parabolas with the mean relaxation energy would cross at under half that height, so a bent path may be far lower.", "In DD-r²SCAN and HISS an atom moves by over 0.6 Å, so one straight vibration describes the change only roughly."]}, "run_times": ["HSE06 relaxation and search for lower electronic states in our DFT code, 4 runs (168 atoms): 19 to 27 s each on one H100.", "HSE06 in our DFT code: both charges' relaxations, the points of both curves, and the searches for lower electronic states (168 atoms): 149 s on one H100.", "HSE06 relaxation of the perfect supercell, and band edges in the primitive cell, in our DFT code (168 atoms): 27 s on one H200.", "HSE06 electron–phonon couplings with the band edges in our DFT code (168 atoms): 105 s on one H100.", "DD-r²SCAN in our DFT code: both charges' relaxations, the points of both curves, and the searches for lower electronic states (168 atoms): 349 s on one H100.", "DD-r²SCAN relaxation of the perfect supercell, and band edges in the primitive cell, in our DFT code (168 atoms): 17 s on one H200.", "HISS in our DFT code: both charges' relaxations, the points of both curves, and the searches for lower electronic states (168 atoms): 241 s on one H100.", "HISS relaxation of the perfect supercell, and band edges in the primitive cell, in our DFT code (168 atoms): 37 s on one H200.", "r²SCAN in our DFT code: both charges' relaxations, the points of both curves, and the searches for lower electronic states (168 atoms): 658 s on 32 vCPUs (Intel Xeon 6975P-C).", "r²SCAN relaxation of the perfect supercell, and band edges in the primitive cell, in our DFT code (168 atoms): 12 s on 32 vCPUs (AMD EPYC)."]}